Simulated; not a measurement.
{"formula": "Sc7HfZr4", "space_group": "P2/m", "property": "relaxed structure and formation energy", "method": {"name": "r²SCAN", "program": "dft", "known_error": "On alloys and other crystals with few anions or none in our tests, it missed measured formation enthalpies by 0.05 eV per atom and volumes by 1.5% on average. Its competing phases and elements may have used any of our builds. Put on one zero, their energies agreed within 0.13 meV per atom in nine of ten, but about one magnetic run in fifty ended in another state."}, "notes": ["A learned potential took the relaxation's first steps, and DFT finished it. No distortion of lower symmetry was looked for, except any that an order of spins or orbitals brings, so the crystal may be unstable against one.", "In our tests the cohesive energies of 22 transition metals missed by 0.4 eV per atom on average, and a compound carries its elements' errors in proportion.", "The states at the Fermi level are averaged over about 0.1 eV.", "A label such as Sc1 counts that element's sites, in the structure's order.", "The formation energy is relative to hcp Sc (ferromagnetic in r²SCAN, unlike the real metal; the moments lower that metal by about 40 meV per Sc atom), hcp Hf and ω-Zr (lower in r²SCAN than its usual form).", "Our list of phases has no other structure of this formula, so none was compared."], "caution": "Some of these results are doubtful; see the notes after them.", "values": {"formation_energy_eV_per_atom": 0.033, "energy_above_hull_meV_per_atom": 50, "cohesive_energy_eV_per_atom": 4.74, "band_gap_eV": 0.0, "states_at_fermi_level_per_eV_per_atom": 1.09, "unenhanced_sommerfeld_coefficient_mJ_per_K2_per_mol_of_atoms": 2.56, "density_g_per_cm3": 5.06, "volume_Å3_per_atom": 23.48, "magnetic_order": "antiferromagnetic", "kind_of_order_is_decided_in_this_method": false, "net_moment_μB_per_formula_unit": 0.0, "formation_energy_with_spin_orbit_eV_per_atom": 0.032, "band_gap_with_spin_orbit_eV": 0.0, "states_at_fermi_level_with_spin_orbit_per_eV_per_atom": 1.09, "dimensions_of_bonding": 3, "is_polar": false, "nearest_neighbours_Å": {"Sc–Zr": 2.86, "Zr–Zr": 2.87, "Sc–Sc": 2.95, "Sc–Hf": 3.19}, "neighbours": {"Sc1": "2 Hf at 3.19 Å, 6 Sc (4 at 3.27 and 2 at 3.32 Å) and 6 Zr (2 at 3.31 and 4 at 3.35 Å)", "Sc2": "8 Sc (3 at 2.95 to 2.96 and 5 at 3.32 to 3.38 Å), 2 Zr at 3.17 and 3.21 Å and 1 Hf at 3.32 Å", "Sc3": "3 Zr (1 at 2.86, 1 at 3.16 and 1 at 3.23 Å), 6 Sc at 2.95 to 3.49 Å and 2 Hf at 3.28 Å", "Sc4": "8 Sc at 3.03 to 3.49 Å and 6 Zr (1 at 3.25, 3 at 3.29 and 2 at 3.31 Å)", "Hf": "8 Sc (2 at 3.19, 4 at 3.28 and 2 at 3.32 Å) and 6 Zr (2 at 3.29 and 4 at 3.31 Å)", "Zr1": "3 Zr (2 at 2.87 and 1 at 3.01 Å), 7 Sc at 3.17 to 3.31 Å and 1 Hf at 3.29 Å", "Zr2": "7 Sc at 2.86 to 3.35 Å, 2 Zr at 2.87 Å and 2 Hf at 3.31 Å"}, "lowest_mixture_of_other_formulas": [{"formula": "ScHfZr4", "space_group": "Immm", "share_of_atoms": 0.5, "formation_energy_eV_per_atom": -0.035, "structure_is_from": "OQMD"}, {"formula": "Sc", "share_of_atoms": 0.5}], "energy_above_that_mixture_meV_per_atom": 50}, "structure": {"cell": {"a": 6.384, "b": 5.026, "c": 9.338, "beta": 109.84}, "sites": [["Sc", "1a", 0, 0, 0], ["Sc", "2m", 0.0856, 0, 0.6686], ["Sc", "2n", 0.1714, 0.5, 0.8442], ["Sc", "2n", 0.2607, 0.5, 0.4958], ["Hf", "1d", 0.5, 0, 0], ["Zr", "2m", 0.4167, 0, 0.3288], ["Zr", "2n", 0.3407, 0.5, 0.1699]], "relaxed_in": "r²SCAN", "before_relaxation": {"source": "a calculated one from the Alexandria database", "space_group": "P-1", "cell": {"a": 5.436, "b": 6.137, "c": 8.902, "alpha": 73.86, "beta": 87.28, "gamma": 89.82}, "sites": [["Sc", "1a", 0, 0, 0], ["Sc", "2i", 0.0524, 0.8319, 0.6667], ["Sc", "2i", 0.431, 0.2487, 0.5071], ["Sc", "2i", 0.4668, 0.1215, 0.1538], ["Hf", "1c", 0, 0.5, 0], ["Zr", "2i", 0.0935, 0.6562, 0.3364], ["Zr", "2i", 0.4109, 0.4032, 0.8076]]}}, "notes_on_the_results": {"notes": ["The values with spin–orbit coupling rest on a further run, with no atom moved and the spins started along c. All the others leave it out. The coupling's change in the states at the Fermi level is only rough, above all near a band's edge, since its tetrahedra aren't corrected for the bands' curvature.", "The hull is built from a list of measured and predicted phases of these elements, in the same method. Most of those were relaxed by a learned potential and then loosely by DFT, which in a few left the potential's cell as it was. Where a further search of such a phase's structure and magnetic order ended lower and lowers the hull, that result counts.", "The crystal's relaxation moved far from the starting structure.", "The crystal's relaxation began in space group P-1 with 12 atoms in the primitive cell, and ended within 0.03 Å of the higher symmetry of space group P2/m.", "The magnetic order is undecided, since the lowest states are too close to rank with confidence. DFT often gives a metal weak moments that the real one lacks, so this one's may not be real."]}, "run_times": {"relaxation_and_ground_state": ["The learned potential PET-MAD, first guess at the structure, which DFT may not use (12 atoms): 12 s on 4 vCPUs (Intel Xeon).", "r²SCAN single point, 30 runs: from 13 s (12 atoms, 120 k-points, light settings) to 3.6 min (24 atoms, 60 k-points, spin-polarised, light settings) on 16 vCPUs, summing to 36 min.", "r²SCAN relaxation, 13 runs: from 36 s (12 atoms, 350 k-points, 2 steps) to 9.8 min (24 atoms, 80 k-points, spin-polarised, 8 steps) on 16 vCPUs, summing to 39 min.", "r²SCAN single point with band energies (24 atoms, 192 k-points, bands at 238 k-points, spin-polarised): 6.7 min on 16 vCPUs (Intel Xeon).", "r²SCAN single point with density of states (24 atoms, 36 k-points, 288-point k-mesh for the density of states, spin-polarised): 73 s on 16 vCPUs (AMD EPYC).", "r²SCAN+SOC single point with density of states (24 atoms, 36 k-points, 288-point k-mesh for the density of states): 4.2 min on 16 vCPUs (AMD EPYC).", "Together these used 23 vCPU-hours."]}}